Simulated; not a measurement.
{"formula": "Na2MgH4", "space_group": "I4_1/acd", "property": "phonon spectrum", "method": {"name": "harmonic phonons by finite displacements in r²SCAN", "program": "Our DFT code for the forces and phonopy 4.13 for the interpolation, with our own scripts for the force constants and sums", "known_error": "In our tests of r²SCAN, 11 of 136 crystals with a measured structure had an imaginary mode, and in 7 crystals whose lowest mode was at 20i to 73i cm⁻¹, VASP's lay within 9 cm⁻¹ of it."}, "notes": ["The LO–TO splitting is from Born charges and ε∞ found by perturbation theory in our DFT code with r²SCAN.", "The zone's boundary is listed only where a wave doubles the cell.", "A negative frequency is an imaginary one.", "Wavevectors q are in the reciprocal axes of the conventional cell.", "The remaining notes are on the crystal's structure and ground state.", "The gap in r²SCAN is typically 20 to 30% too narrow, by our tests."], "caution": "Some of these results are doubtful; see the notes after them.", "structure": {"origin_choice": 2, "cell": {"a": 5.261, "c": 24.54}, "sites": [["Na", "16d", 0, 0.25, 0.0492], ["Mg", "8a", 0, 0.25, 0.375], ["H", "16d", 0, 0.25, 0.2935], ["H", "16f", 0.1938, 0.4438, 0.125]], "relaxed_in": "r²SCAN", "starting_structure": "a calculated one from the Alexandria database"}, "values": {"has_imaginary_modes": null, "highest_frequency_cm-1": 1555, "optical_frequencies_at_gamma_cm-1": [76, 76, 84, 84, 90, 90, 91, 91, 95, 95, 109, 109, 113, 113, 154, 159, 159, 162, 162, 164, 171, 171, 177, 177, 211, 218, 228, 256, 256, 263, 263, 267, 267, 325, 325, 334, 334, 493, 493, 501, 501, 566, 566, 594, 594, 602, 602, 660, 660, 660, 660, 703, 703, 703, 704, 704, 717, 718, 857, 857, 858, 858, 950, 964, 964, 1017, 1017, 1054, 1054, 1087, 1175, 1179, 1199, 1284, 1284, 1425, 1425, 1425, 1425, 1555, 1555], "frequencies_at_zone_boundary_cm-1": {"q = (0, 0, 1)": [-33, -33, 55, 55, 55, 55, 87, 87, 87, 87, 96, 96, 98, 98, 114, 114, 121, 121, 156, 156, 168, 168, 170, 170, 175, 175, 201, 201, 219, 219, 226, 226, 256, 256, 278, 278, 301, 301, 401, 401, 494, 494, 507, 507, 566, 566, 596, 596, 603, 603, 618, 618, 666, 666, 678, 678, 718, 718, 752, 752, 835, 835, 870, 870, 949, 949, 963, 963, 1018, 1018, 1053, 1053, 1177, 1177, 1202, 1202, 1284, 1284, 1425, 1425, 1425, 1425, 1555, 1555], "q = (1/2, 0, 1/2)": [83, 83, 89, 89, 92, 92, 101, 101, 107, 107, 115, 115, 124, 124, 130, 130, 133, 133, 140, 140, 167, 167, 179, 179, 220, 220, 225, 225, 230, 230, 239, 239, 253, 253, 262, 262, 369, 369, 421, 421, 450, 450, 457, 457, 574, 574, 600, 600, 614, 614, 640, 640, 658, 658, 691, 691, 789, 789, 802, 802, 812, 812, 863, 863, 906, 906, 922, 922, 1056, 1056, 1064, 1064, 1094, 1094, 1108, 1108, 1364, 1364, 1365, 1365, 1523, 1523, 1528, 1528], "q = (1/2, 1/2, 0)": [91, 91, 94, 94, 101, 101, 103, 103, 114, 114, 121, 121, 138, 138, 143, 143, 149, 149, 157, 157, 179, 179, 182, 182, 188, 188, 188, 188, 244, 244, 246, 246, 298, 298, 299, 299, 351, 351, 367, 367, 535, 535, 535, 535, 546, 546, 546, 546, 643, 643, 676, 676, 689, 689, 691, 691, 727, 727, 758, 758, 862, 862, 872, 872, 903, 903, 908, 908, 1046, 1046, 1048, 1048, 1085, 1085, 1087, 1087, 1411, 1411, 1411, 1411, 1498, 1498, 1498, 1498]}, "dispersion_cm-1": {"(ζ, 0, 0)": {"ζ = 0": [0, 0, 0, 76, 76, 84, 84, 90, 91, 91, 94, 95, 95, 109, 113, 113, 114, 154, 159, 159, 162, 164, 171, 171, 177, 177, 203, 211, 218, 228, 256, 256, 263, 264, 267, 267, 325, 326, 334, 334, 493, 500, 501, 566, 566, 594, 594, 599, 602, 602, 660, 660, 660, 694, 703, 703, 704, 704, 717, 718, 857, 857, 858, 858, 896, 950, 963, 964, 1017, 1017, 1054, 1054, 1087, 1175, 1179, 1199, 1283, 1284, 1425, 1425, 1425, 1496, 1555, 1555], "ζ = 1/2*": [82, 85, 88, 91, 92, 93, 97, 102, 106, 111, 113, 117, 124, 126, 127, 129, 131, 137, 138, 141, 164, 175, 176, 179, 219, 222, 222, 226, 229, 232, 234, 243, 249, 258, 259, 262, 353, 406, 407, 414, 437, 437, 458, 489, 544, 592, 604, 606, 610, 618, 631, 642, 657, 659, 671, 717, 774, 785, 801, 804, 812, 836, 836, 876, 898, 916, 916, 924, 1055, 1059, 1059, 1069, 1088, 1102, 1102, 1110, 1365, 1365, 1365, 1365, 1523, 1526, 1526, 1529], "ζ = 1": [-33, -33, 55, 55, 55, 55, 87, 87, 87, 87, 96, 96, 98, 98, 114, 114, 121, 121, 156, 156, 168, 168, 170, 170, 175, 175, 201, 201, 219, 219, 226, 226, 256, 256, 278, 278, 301, 301, 401, 401, 494, 494, 507, 507, 566, 566, 596, 596, 603, 603, 618, 618, 666, 666, 678, 678, 718, 718, 752, 752, 835, 835, 870, 870, 949, 949, 963, 963, 1018, 1018, 1053, 1053, 1177, 1177, 1202, 1202, 1284, 1284, 1425, 1425, 1425, 1425, 1555, 1555]}, "(ζ, ζ, 0)": {"ζ = 0": [0, 0, 0, 76, 76, 84, 84, 90, 91, 91, 94, 95, 95, 109, 113, 113, 114, 154, 159, 159, 162, 164, 171, 171, 177, 177, 203, 211, 218, 228, 256, 256, 263, 264, 267, 267, 325, 326, 334, 334, 493, 500, 501, 566, 566, 594, 594, 599, 602, 602, 660, 660, 660, 694, 703, 703, 704, 704, 717, 718, 857, 857, 858, 858, 896, 950, 963, 964, 1017, 1017, 1054, 1054, 1087, 1175, 1179, 1199, 1283, 1284, 1425, 1425, 1425, 1496, 1555, 1555], "ζ = 1/4*": [74, 85, 87, 94, 96, 98, 100, 101, 102, 104, 109, 115, 116, 119, 121, 125, 126, 158, 162, 162, 167, 168, 168, 172, 184, 188, 208, 233, 240, 240, 240, 241, 244, 263, 294, 294, 323, 335, 387, 415, 421, 493, 506, 508, 578, 586, 588, 599, 623, 624, 640, 654, 682, 683, 684, 695, 710, 736, 795, 796, 821, 822, 856, 858, 905, 922, 941, 941, 1033, 1033, 1071, 1071, 1078, 1093, 1122, 1137, 1334, 1335, 1416, 1418, 1485, 1498, 1537, 1537], "ζ = 1/2": [91, 91, 94, 94, 101, 101, 103, 103, 114, 114, 121, 121, 138, 138, 143, 143, 149, 149, 157, 157, 179, 179, 182, 182, 188, 188, 188, 188, 244, 244, 246, 246, 298, 298, 299, 299, 351, 351, 367, 367, 535, 535, 535, 535, 546, 546, 546, 546, 643, 643, 676, 676, 689, 689, 691, 691, 727, 727, 758, 758, 862, 862, 872, 872, 903, 903, 908, 908, 1046, 1046, 1048, 1048, 1085, 1085, 1087, 1087, 1411, 1411, 1411, 1411, 1498, 1498, 1498, 1498]}, "(0, 0, ζ)": {"ζ = 0": [0, 0, 0, 76, 76, 84, 84, 90, 90, 91, 91, 95, 95, 109, 109, 113, 113, 154, 159, 159, 162, 162, 164, 171, 171, 177, 177, 211, 218, 235, 256, 256, 263, 263, 267, 267, 325, 325, 334, 334, 493, 493, 501, 501, 566, 566, 594, 594, 602, 602, 660, 660, 660, 660, 703, 703, 704, 704, 717, 718, 857, 857, 858, 858, 949, 950, 963, 964, 1017, 1017, 1054, 1054, 1175, 1179, 1199, 1204, 1283, 1284, 1425, 1425, 1425, 1425, 1555, 1555], "ζ = 1/2*": [30, 30, 45, 47, 47, 74, 74, 89, 89, 92, 92, 99, 99, 113, 113, 117, 117, 126, 158, 158, 164, 164, 173, 173, 174, 174, 185, 208, 220, 232, 235, 235, 256, 256, 276, 276, 305, 305, 377, 377, 494, 494, 503, 503, 566, 566, 596, 596, 602, 602, 638, 638, 665, 665, 682, 682, 717, 718, 736, 736, 844, 844, 867, 867, 949, 949, 963, 963, 1017, 1017, 1053, 1054, 1176, 1179, 1199, 1203, 1283, 1284, 1425, 1425, 1425, 1425, 1555, 1555], "ζ = 1": [-33, -33, 55, 55, 55, 55, 87, 87, 87, 87, 96, 96, 98, 98, 114, 114, 121, 121, 156, 156, 168, 168, 170, 170, 175, 175, 201, 201, 219, 219, 226, 226, 256, 256, 278, 278, 301, 301, 401, 401, 494, 494, 507, 507, 566, 566, 596, 596, 603, 603, 618, 618, 666, 666, 678, 678, 718, 718, 752, 752, 835, 835, 870, 870, 949, 949, 963, 963, 1018, 1018, 1053, 1053, 1177, 1177, 1202, 1202, 1284, 1284, 1425, 1425, 1425, 1425, 1555, 1555]}}, "density_of_states": {"bin_width_cm-1": 100, "percent_of_modes": [9, 22, 12, 3, 4, 7, 9, 5, 5, 5, 7, 3, 0, 3, 3, 3], "percent_imaginary": "<0.1"}, "mean_frequency_cm-1": null, "zero_point_energy_meV_per_atom": null, "vibrational_entropy_J_per_K_mol_atoms": null, "isochoric_heat_capacity_J_per_K_mol_atoms": null}, "ground_state": {"method": "r²SCAN", "program": "our DFT code", "energy_above_hull_meV_per_atom": 9, "magnetic_order": "none"}, "notes_on_the_results": {"notes": ["The force constants are from frozen waves at 4 distinct wavevectors, on a superlattice that is at least 10 Å across. One more wave was calculated, where the interpolation was imaginary.", "It isn't settled whether any mode is imaginary. The lowest calculated mode is 33i cm⁻¹ at the zone-boundary point q = (0, 0, 1). That mode's stiffness is within the calculation's noise of zero. It has 63% of its kinetic energy on Na and 37% on H, and moves the atoms mostly perpendicular to c. H moves furthest.", "The optical frequencies at Γ are without the shift of the longitudinal modes, which takes none above the highest.", "The sums over the modes don't count as values, since they need every mode to be real, which is in doubt. With every imaginary mode taken as a real one of the same size, the sums over the zone give a mean frequency of 561 cm⁻¹, a zero-point energy of 104.3 meV per atom, and at 298 K an entropy of 16.9 and a heat capacity of 15.0 J/(K·mol of atoms). The lowest gap in the spectrum runs from 964 to 1017 cm⁻¹.", "The dispersion's lines are in the reciprocal axes of the conventional cell, and run from Γ up to the wave that doubles the primitive cell. A point with * is interpolated, which is least sure for the lowest branches, and can make a real mode imaginary. At ζ = 0 the longitudinal modes have their shift for that direction. Here the interpolation may well make the lowest modes too soft."]}, "run_times": {"this_property": ["Our DFT code, r²SCAN single point, 2 runs (28 atoms): 15 s (5×5×5 k-mesh) and 16 s (72 k-points) on 4 vCPUs (Intel Xeon).", "Our DFT code, r²SCAN single point, 60 runs: from 9 s (28 atoms, 72 k-points) to 2.7 min (140 atoms, 25 k-points) on 16 vCPUs (Intel Xeon), summing to 34 min.", "Our DFT code, r²SCAN DFPT permittivity and Born charges with their ground state (28 atoms, 25 k-points, further k-points of its own for the field's response): 20 s on 16 vCPUs (Intel Xeon).", "phonopy, phonon spectrum and thermal properties from given force constants (28 atoms): 6 s on 4 vCPUs (AMD EPYC).", "phonopy, phonon density of states from given force constants (28 atoms): 4 s on 4 vCPUs (AMD EPYC).", "phonopy, phonon dispersion from given force constants (28 atoms): 2 s on 4 vCPUs (AMD EPYC).", "Together these used 9.1 vCPU-hours."]}}